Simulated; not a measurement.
{"formula": "TlInTe2", "space_group": "I4/mcm", "property": "sound speeds, the Debye temperature, and rough estimates of the thermal conductivity", "method": {"name": "Christoffel's equation for sound, starting from the crystal as relaxed in LDA", "program": "dft", "run_in": "LDA", "by_quantity": ["Debye temperature, longitudinal speed of sound, transverse speed of sound: LDA, from the elastic constants"], "in_general": "The elastic constants, from strained cells in the ground state's own method, give the speeds and the Debye temperature. Cahill's model gives the conductivity of a glass, and Slack's formula a rough one for the crystal, with no scattering calculated and the anharmonicity guessed from Poisson's ratio. In our test on 51 measured crystals, with r²SCAN's elastic constants, Slack's was typically off by a factor of 2.6, either way. The ground state's own program gives the stresses. Our own scripts fit the elastic constants to them, and apply the published formulas."}, "values": {"longitudinal_sound_speed_of_a_polycrystal_in_km/s": 2.63, "shear_sound_speed_of_a_polycrystal_in_km/s": 1.49, "Debye_mean_of_the_sound_speeds_in_km/s": 1.65, "highest_sound_speed_in_any_direction_in_km/s": 2.95, "lowest_sound_speed_in_any_direction_in_km/s": 1.27, "acoustic_impedance_of_a_polycrystal_in_MRayl": 20.7, "Debye_temperature_from_the_elastic_constants_in_K": 158, "least_lattice_thermal_conductivity_at_300_K_by_Cahill's_model_in_W/(m_K)": 0.32, "lattice_thermal_conductivity_at_300_K_by_Slack's_formula_in_W/(m_K)": 1.9}, "structure": {"cell": {"a": 8.287, "c": 7.045}, "sites": [["Tl", "4a", 0, 0, 0.25], ["In", "4b", 0, 0.5, 0.25], ["Te", "8h", 0.1861, 0.6861, 0]], "relaxed_in": "LDA", "starting_structure": "a measured one from the Crystallography Open Database"}, "notes_on_the_results": {"notes": ["Sound, from the elastic constants by the DFT code's LDA: in a polycrystal 2.63 km/s lengthwise and 1.49 in shear, from a bulk modulus of 31.2 GPa, a shear modulus of 17.5 GPa and a density of 7.89 g/cm³. Its acoustic impedance is 20.7 MRayl.", "The three waves' speeds in km/s are 2.43, 1.56 and 1.48 along a; 2.95, 1.56 and 1.56 along c. Over all directions they range from 1.27 to 2.95.", "Debye temperature: 158 K, from a mean speed of 1.65 km/s, which is over the single crystal's directions and weights the slowest waves most.", "Cahill's model gives 0.32 W/(m K) at 300 K for the conductivity that its lattice would have as a glass, which is roughly the least that it could have.", "Slack's formula gives 1.9 W/(m K) at 300 K, for 8 atoms in the primitive cell and a Grüneisen parameter of 1.57, which is only guessed from Poisson's ratio, 0.26. No scattering of phonons was calculated."]}, "run_times": {"this_calculation": ["LDA relaxation in a fixed cell for the elastic constants, 4 runs (8 atoms, 10×10×10 k-mesh): from 21 s (3 steps) to 73 s (5 steps) on 16 vCPUs, summing to 2.9 min."]}}